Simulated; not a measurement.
{"film": "amorphous In–Zn oxide (In:Zn = 1:5)", "defect": "one added H", "series": "Added H atoms in amorphous In–Zn oxide (In:Zn = 1:5), from site to site", "method": "Plane-wave PAW DFT in our DFT code, at the one k-point (¼, ¼, ¼) and at the film's own fixed lattice. r²SCAN found the structures, with the middle of a smooth cutoff at 330 eV in the searches and then at 540 eV. HSE06, DD-PBE0 and HISS are single points at those structures, at 510 eV. DD-PBE0 has 1/ε∞ = 0.253 of exact exchange, by the film's calculated ε∞, and HISS is a double range-separated hybrid. An even number of electrons was relaxed without spin, and then tested for a lower magnetic state in r²SCAN, but in the hybrids only at saddles with a narrow gap. \"HSE06, relaxed\" is no single point, but has each structure converged again in HSE06. At each charge DFT relaxed starting structures about the site, and for a full shell that stayed there a learned potential proposed more. The lowest form at the site was taken, which needn't be the lowest in the cell. Where hops were searched, it then settled, step by step, into any lower minimum that it reaches with its electrons kept, either over less than 0.2 eV or, if that minimum is no hop away, by a way no higher than its lowest hop. Values are for the settled form unless they say otherwise. H was searched throughout one sphere, of radius 3.5 Å about an O, so its forms lie at different places. At +1 it's a hydroxyl. At −1 it was searched as H⁻ on metal, and separately as a hydroxyl beside two electrons that metals trap within 4.2 Å of the H, and a level takes the lower of those in each method unless it says otherwise. That second search mostly began by drawing two metals together as the O between them made way. It had no learned potential, hops or settling, so how fast its form arises is unknown, and charge 0 wasn't started from it. A formation energy has the Fermi level at the conduction edge, counts O from ½O₂ and H from ½H₂ at rest, and has Kumagai and Oba's correction for a charge's images. A level (q/q′) is the Fermi level at which those charges tie. Levels are counted from the same method's conduction edge in the perfect cell, with its atoms at rest, so a negative one is in the gap and a positive one in the band. That edge is at Γ, from a 2×2×2 mesh. Electrons that spread over more than a quarter of the atoms are the band's, and give no value. Atoms' shares and charges, lengths and harmonic wavenumbers are r²SCAN's. A free energy adds the ideal gas and three modes for each atom that comes or goes, and no other change in the film's vibrations or edges. To see whether the glass itself had relaxed, each full shell's form was undone, with any missing O put back in the best of up to 25 holes. A form one hop away wasn't, and may include such a gain. It's the end of one of the lowest few hops, and others may end lower. In, Ga and Zn count as bonded to O within 2.65, 2.35 and 2.5 Å, and to H within 2.45, 2.2 and 2.25. A bond to O is broken or made if it passes that by 0.15 Å on both sides. Coordinates are in Å from the O, the vacant site, the H or the middle of two H.", "film's_making": "The film is modelled by 6 cubic, periodic and stoichiometric cells of 150 atoms, with no surface and no hydrogen of their own. A learned potential cooled each from a melt, at 30 K/ps from 1,900 to 700 K, at no pressure. Most compositions were cooled more slowly, but those like this one then tend to crystallise. 2 more of this film's cells were dropped for beginning to crystallise. r²SCAN relaxed the cells to zero pressure, though a cube keeps a shear stress of about 1 GPa, and aged them: it put a vacancy (neutral, and +2) or a proton at each O, or a hydride beside each metal atom, relaxed, undid that and relaxed again, and kept any form that was over 0.04 eV lower with no O–O or metal–metal bond. A wider search can still find lower ones. A sputtered or ALD film isn't made so, and its structure may differ.", "known_errors": "At 34 sites r²SCAN's search was repeated with twice the effort and another seed. Of their 60 forms, 49 kept their energy within 0.05 eV. Seven came out lower, by up to 0.4 eV (about 30% of r²SCAN's gap), and four higher, by up to 0.75. Forms in five compositions were relaxed again in cells eight times as large, in r²SCAN at the lower cutoff and with no new search. Some bare vacancies then gave their electrons to the band, and fell by 0.4 to 1.5 eV (30% of r²SCAN's gap or more), so the small cell can hold forms that a film wouldn't. They were all three neutral ones whose filled level lay within 0.3 eV of the conduction edge, three of 13 from there to 0.7, and seven of nine at +1 within 0.6, but none of 13 deeper forms. With electrons kept at the defect, 39 levels moved by 0.05 eV (root mean square; 4% of that gap), and 81 formation energies by 0.06, but 20 others, in which more than five atoms move over 0.5 Å, by 0.18 (15%). At the same structures, 16 r²SCAN levels differed in VASP by 0.04 eV, and 40 formation energies by 0.07 (root mean squares; 3 and 5% of the gap). From each method's conduction edge, 29 levels lay on average 0.57 eV higher in r²SCAN than in the RPA with G₀W₀'s edge, and 0.40 higher in HSE06 (19 and 14% of G₀W₀'s gap). DD-PBE0's and HISS's differed from the RPA's by 2 and 5% of it (root mean squares), though their gaps are 17% wider. Those tests were made before the hydroxyl was searched at −1. With about twice the starts its energy stayed within 0.05 eV at 17 of 24 sites, fell at six, by up to 0.3 eV (about 25% of r²SCAN's gap), and rose at one, by 0.4. A site then also starts from the whole cell's other minima, which lowered about one in eight, by a median of 0.3 eV and up to 1.2. Others may be missed by as much. In cells eight times as large, 20 forms with two electrons trapped beside one H were relaxed again too. Five of the nine whose filled level lay over r²SCAN's conduction edge or within 0.3 eV of it gave them to the band, but none of 11 deeper ones. With their electrons kept, their levels moved by 0.05 eV (root mean square; 3% of r²SCAN's gap). With the hydroxyl, 13 r²SCAN levels differed in VASP by 0.02 eV (2% of the gap), and 11 lay on average 0.57 eV over the RPA's, HSE06's 0.36 over, DD-PBE0's 0.04 under and HISS's 0.06 over (19, 12, 1 and 2% of G₀W₀'s gap). The correction for images puts its whole charge at the H, which by a model of two point charges lowers its level by about 0.02 eV.", "lab_check": "We found no measured thermodynamic level or formation energy of this defect in an amorphous film, so those and their trends with composition are unchecked. r²SCAN and HSE06 make H a shallow donor in crystalline ZnO, In₂O₃ and β-Ga₂O₃, as H or muonium is observed to be, while DD-PBE0 and HISS put its (+1/−1) level 0.3 eV under β-Ga₂O₃'s conduction edge. In dense amorphous InGaZnO₄ each method makes the lowest H⁺ stabler than the lowest H⁻ up to the conduction edge, in all eight cells, and in HSE06 no neutral atom was stable at any of 58 sites, as measured carriers and muons imply. A hydroxyl beside two trapped electrons, which was searched after that check, is stabler than the cell's lowest H⁺ at the edge in one of them in DD-PBE0 and HISS, and in none in r²SCAN or HSE06. With no bar set, H⁻'s filled level there (at the 50 or so sites where it stood out from the valence band) was on average 27% shallower in HSE06 than a measured state that grows with H but may be OH's, and 3 to 6% deeper in HISS and DD-PBE0. Five of hydrogen's harmonic wavenumbers in crystalline ZnO and In₂O₃ were 5.3% from measured ones in r²SCAN (root mean square, with the stretches' anharmonicity taken out), which just misses our bar of 5%. HSE06's gap of amorphous InGaZnO₄ is 21% under measured ones, and DD-PBE0's and HISS's are 8 to 9% over.", "cell": {"atoms": "In12 Zn60 O78", "side_Å": 12.22, "film's_density_g/cm³": 5.92}, "site": "cell 6, site 103, an O that was chosen at random, apart from its cell's others", "cell's_gap_eV": {"r²SCAN": 0.99, "HSE06": 2.12, "DD-PBE0": 2.84, "HISS": 3.03, "HSE06, relaxed": 2.14}, "calculated_static_permittivity_in_the_correction": 12.1, "charges": [{"charge": "+1", "starting_structures": "48, of which 8 went to another place or bonding", "hydrogen_is": "a hydroxyl", "hydrogen": [{"nearest_O_Å": 0.983, "next_O_Å": 1.76, "between_those_O_Å": 2.58, "nearest_O's_metals": "Zn at 1.94 Å (4 O), Zn at 2.03 Å (4 O), Zn at 2.26 Å (4 O)", "Bader_charge_e": 0.6}], "from_the_chosen_site_Å": 2.21, "film's_change": {"furthest_move": "Zn by 1.35 Å", "move_over_0.5_Å": "5 Zn and 5 O", "bonds_broken": "1 In–O and 4 Zn–O", "bonds_made": "5 Zn–O"}, "atoms_within_3.5_Å_xyz": "H 0.00 0.00 0.00; O -0.55 -0.78 -0.21; O 0.27 1.12 1.33; Zn -1.13 -0.07 1.85; Zn -0.85 -0.37 -2.18; Zn 0.32 -2.37 0.48; O -0.49 1.56 -1.90; O 2.46 0.65 -0.88; Zn -2.06 1.69 -0.64; In 2.30 0.79 1.28; Zn 1.33 2.19 -1.38; O -2.55 0.99 1.16; Zn -0.32 2.92 1.15; O 2.18 -2.51 0.90", "H's_wavenumbers_cm⁻¹": [3345, 1107, 842], "formation_energy_eV": {"r²SCAN": -0.96, "HSE06": -0.76, "DD-PBE0": -0.45, "HISS": -0.4, "HSE06, relaxed": -0.74}, "of_which_the_images'_correction_in_r²SCAN_eV": 0.15}, {"charge": "0", "searched_without": "any start from the hydroxyl beside trapped electrons, which with one electron may be a form too, and the lowest", "starting_structures": "2, of which 1 trapped their charge elsewhere in the film and 1 gave electrons to the conduction band", "no_form": "r²SCAN found none here, and the hybrids weren't tried."}, {"charge": "−1", "searched_as": "H⁻ on metal", "starting_structures": "45, of which 8 gave electrons to the conduction band and 2 went to another place or bonding", "hydrogen_is": "H on metal", "hydrogen": [{"nearest_O_Å": 2.412, "its_metals": "Zn at 1.63 Å (3 O), Zn at 1.64 Å (3 O)", "Bader_charge_e": -0.4}], "from_the_chosen_site_Å": 2.16, "film's_change": {"furthest_move": "O by 1.37 Å", "move_over_0.5_Å": "4 O and 2 Zn", "bonds_broken": "5 Zn–O", "bonds_made": "6 Zn–O"}, "atoms_within_3.5_Å_xyz": "H 0.00 0.00 0.00; Zn 1.07 -0.46 1.14; Zn 0.44 1.38 -0.77; O -2.40 -0.02 0.23; O -0.59 -2.02 -1.40; Zn -1.90 -0.58 -1.70; O 1.87 0.43 -1.79; O -0.07 0.06 2.63; Zn 1.26 -1.46 -1.89; Zn -0.57 -2.78 0.43; O 0.97 -2.39 1.51; O -1.20 2.37 -1.38; O 1.27 2.70 0.41; In -2.10 0.66 2.34; O 3.01 -0.64 0.94; Zn -2.97 1.73 -0.51", "H's_wavenumbers_cm⁻¹": [1625, 1239, 599], "highest_filled_Kohn–Sham_level_with_over_8%_on_H,_where_near_or_over_the_valence_edge_eV": {"HSE06": -1.88, "DD-PBE0": -2.52, "HISS": -2.67}, "formation_energy_eV": {"r²SCAN": 0.87, "HSE06": 0.69, "DD-PBE0": 0.37, "HISS": 0.26}, "of_which_the_images'_correction_in_r²SCAN_eV": 0.11}, {"charge": "−1", "searched_as": "a hydroxyl beside two trapped electrons", "starting_structures": "101, of which 73 gave electrons to the conduction band, 2 went to another place or bonding and 1 trapped their charge elsewhere in the film", "hydrogen_is": "a hydroxyl", "hydrogen": [{"nearest_O_Å": 0.976, "next_O_Å": 1.85, "between_those_O_Å": 2.6, "nearest_O's_metals": "Zn at 1.96 Å (4 O), Zn at 2.00 Å (4 O), Zn at 2.21 Å (5 O)", "Bader_charge_e": 0.58}], "trapped_electrons": {"of_the_highest_filled_level": "In with 4 O has 16% (and gains 0.59 e), Zn with 3 O has 16% (and gains 0.43 e)", "closest_of_those_metals": "In–Zn at 2.61 Å, against 3.52 in the perfect film"}, "from_the_chosen_site_Å": 0.6, "film's_change": {"furthest_move": "O by 2.19 Å", "move_over_0.5_Å": "4 O, 1 Zn and 1 In", "bonds_broken": "3 In–O and 2 Zn–O", "bonds_made": "1 In–O and 4 Zn–O"}, "atoms_within_3.5_Å_xyz": "H 0.00 0.00 0.00; O -0.79 -0.26 -0.52; O 0.50 1.64 0.69; Zn -1.23 1.89 -0.32; Zn -1.73 -1.73 0.47; Zn -0.33 -0.68 -2.38; Zn 1.70 1.58 -1.01; In -0.26 0.99 2.59; Zn 2.70 -0.52 0.71; O 1.70 -0.14 2.32; O 0.87 -2.15 -1.86; O -0.36 -2.55 1.50; O 2.77 0.01 -1.18; Zn 0.94 -2.89 -0.03; O -2.22 0.94 1.86; O 0.23 2.57 -1.80", "H's_wavenumbers_cm⁻¹": [3479, 996, 714], "trapped_electrons'_Kohn–Sham_level_eV": {"r²SCAN": 0.16, "HSE06": -0.37, "DD-PBE0": -1.03, "HISS": -0.8, "HSE06, relaxed": -0.51}, "formation_energy_eV": {"r²SCAN": 1.07, "HSE06": 0.84, "DD-PBE0": 0.53, "HISS": 0.71, "HSE06, relaxed": 0.81}, "of_which_the_images'_correction_in_r²SCAN_eV": 0.12, "relaxed_at_+1,_in_r²SCAN_at_the_lower_cutoff": {"over_the_form_given_at_+1_eV": 1.19, "film's_furthest_atom_from_its_first_place_Å": 2.03}}], "level_(+1/−1)_from_the_conduction_edge_eV": {"r²SCAN": 0.91, "HSE06": 0.73, "DD-PBE0": 0.41, "HISS": 0.33}, "that_level_with_each_form_at_−1_eV": {"searched as H⁻ on metal": {"r²SCAN": 0.91, "HSE06": 0.73, "DD-PBE0": 0.41, "HISS": 0.33}, "searched as a hydroxyl beside two trapped electrons": {"r²SCAN": 1.01, "HSE06": 0.8, "DD-PBE0": 0.49, "HISS": 0.56, "HSE06, relaxed": 0.77}}, "stable_charge_at_the_conduction_edge,_before_any_hop": {"r²SCAN": "+1", "HSE06": "+1", "DD-PBE0": "+1", "HISS": "+1"}, "those_methods_agree_on_it": true, "notes": ["At charge +1, the film doesn't go back once the defect is undone, but in r²SCAN stays 0.05 eV over where it began.", "In the first form at −1, relaxing in HSE06 led to another structure, with a move of 0.5 Å, so that has no value.", "In the first form at −1, the film doesn't go back once the defect is undone, but in r²SCAN stays 0.28 eV over where it began.", "In the second form at −1, in r²SCAN, the highest filled level lies over the conduction edge or within 0.3 eV of it, so in a larger cell the band may take its electrons.", "In the second form at −1, the film doesn't go back once the defect is undone, but in r²SCAN stays 0.80 eV over where it began."], "note_on_the_runs": "A run of rough relaxations has up to four, with the time of all and the steps of the longest.", "run_times": ["rough r²SCAN relaxations of a search, in our DFT code, 28 runs (150 to 151 atoms): 28 to 457 s each on 8 vCPUs (AMD EPYC).", "relaxations with a learned potential, and not DFT, 2 runs (151 atoms): 5 to 6 s each on one shared H100.", "rough r²SCAN relaxations of a search, in our DFT code, 32 runs (150 to 151 atoms): 58 to 2,097 s each on 4 vCPUs (AMD EPYC, Intel Xeon).", "r²SCAN relaxation and single point, in our DFT code, 7 runs (150 to 151 atoms): 115 to 448 s each on 8 vCPUs (AMD EPYC, Intel Xeon).", "single points in HSE06, DD-PBE0, HISS, with the search for lower states, in our DFT code, 4 runs (150 to 151 atoms): 672 to 2,010 s each on 16 vCPUs (Intel Xeon).", "HSE06 relaxation and single point, in our DFT code, 4 runs (150 to 151 atoms): 268 to 734 s each on 16 vCPUs (AMD EPYC, Intel Xeon).", "r²SCAN force constants by finite differences, in our DFT code, 3 runs (151 atoms): 144 to 497 s each on 8 vCPUs (AMD EPYC, Intel Xeon).", "the molecule H₂ in each method, in our DFT code (2 atoms): 64 s on one H200.", "single points in r²SCAN, HSE06, DD-PBE0, HISS, with the search for lower states, in our DFT code (150 atoms): 3,629 s on 16 vCPUs (AMD EPYC).", "single points in HSE06, with the search for lower states, in our DFT code (150 atoms): 1,256 s on 16 vCPUs (AMD EPYC)."]}